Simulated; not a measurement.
{"formula": "Hg2SnBr2", "space_group": "R-3m", "property": "band gap", "method": {"name": "HSE06, without phonons or spin–orbit coupling, but for the values that name the coupling", "program": "dft", "known_error": "In our tests on 150 semiconductors to which it gave 1 to 4 eV, HSE06 missed the measured gap by 0.3 eV on average, and was up to about 1 eV too narrow in ionic ones."}, "notes": ["The change that spin–orbit coupling makes to the gap is from HSE06 made self-consistent with it.", "In our tests on 16 gaps under 4 eV, HSE06 with the coupling was 0.2 eV narrower than measured on average, and it can be 1 eV narrower in an ionic crystal.", "Coordinates of k are in the reciprocal axes of the conventional cell."], "values": {"band_gap_eV": 1.36, "gap_type": "direct", "valence_top_at": "zone-boundary point k = (0, 0, 1.5)", "conduction_bottom_at": "zone-boundary point k = (0, 0, 1.5)", "least_direct_gap_eV": 1.36, "band_gap_with_spin_orbit_eV": 1.3, "least_direct_gap_with_spin_orbit_eV": 1.3}, "structure": {"cell": {"a": 4.178, "c": 33.563}, "sites": [["Hg", "6c", 0, 0, 0.1364], ["Sn", "3a", 0, 0, 0], ["Br", "6c", 0, 0, 0.3856]], "relaxed_in": "r²SCAN+rVV10", "starting_structure": "a calculated one from the Alexandria database"}, "ground_state": {"method": "r²SCAN+rVV10", "program": "dft", "energy_above_hull_meV_per_atom": 135, "band_gap_eV": 1.16, "band_gap_with_spin_orbit_eV": 1.1, "magnetic_order": "none"}, "run_times": {"this_property": ["HSE06 single point with band energies, 2 runs (5 atoms): 6 s (25 k-points, bands at 1 k-point) and 10 s (100 k-points, bands at 2 k-points) on 16 vCPUs.", "HSE06+SOC single point with band energies (5 atoms, 25 k-points, bands at 1 k-point): 17 s on 16 vCPUs (AMD EPYC).", "Together these used 8.8 vCPU-minutes."]}}